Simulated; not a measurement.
{"formula": "AgPSe2", "space_group": "P2_12_12_1", "property": "electronic permittivity and Born charges", "method": {"name": "HSE06 perturbation theory, with the ions held, on the structure from r²SCAN+rVV10", "program": "dft", "known_error": "In our tests of HSE06 on 19 crystals without moments, the electronic permittivity was typically 2% from the measured one, and at worst 35% too low."}, "notes": ["The indices and the reflectance, at normal incidence, hold well below the gap and above the vibrations, and the polarisability is by Clausius and Mossotti's relation. A single permittivity is a mean over directions, and the single index and the reflectance follow from the mean electronic permittivity. The principal indices are listed lowest first, and the birefringence is their spread.", "Tensors have x along a and y in the plane of a and b, and a Born tensor is that of the atom at its site's listed position, with a row for each direction of the field. An element's sites are numbered in the structure's order.", "The structure's stability wasn't tested in HSE06.", "The remaining notes are on the crystal's structure and ground state.", "r²SCAN+rVV10 puts Cu's and Ag's filled d levels too high, so such a compound's gap is typically 0.6 to 1.1 eV too narrow, and can close."], "caution": "Some of these results are doubtful; see the notes after them.", "values": {"electronic_permittivity": 6.99, "refractive_index": 2.64, "principal_refractive_indices": [2.479, 2.59, 2.848], "birefringence": 0.369, "reflectance_below_the_gap": 0.204, "electronic_polarisability_Å3_per_formula_unit": 16.2, "electronic_permittivity_tensor": [[6.71, 0, 0], [0, 6.15, 0], [0, 0, 8.11]], "born_charges_e": [{"site": "Ag", "mean": 0.93, "tensor": [[1.0, 0.17, 0.14], [0.17, 0.98, -0.38], [0.01, -0.47, 0.82]]}, {"site": "P", "mean": 1.6, "tensor": [[1.46, 0.85, 0.24], [-0.03, 0.98, 0.17], [-0.29, -0.13, 2.35]]}, {"site": "Se1", "mean": -1.22, "tensor": [[-1.14, 0.25, -0.56], [-0.03, -0.97, -0.03], [-0.86, 0.03, -1.53]]}, {"site": "Se2", "mean": -1.31, "tensor": [[-1.31, 0.15, -0.39], [0.16, -0.99, 0.18], [-0.68, 0.31, -1.63]]}]}, "structure": {"cell": {"a": 4.744, "b": 6.946, "c": 12.394}, "sites": [["Ag", "4a", 0.0852, 0.0732, 0.3229], ["P", "4a", -0.0296, 0.8025, 0.6015], ["Se", "4a", 0.1618, 0.047, 1.0067], ["Se", "4a", 0.1666, 0.632, 0.7378]], "relaxed_in": "r²SCAN+rVV10", "starting_structure": "a calculated one from the Alexandria database"}, "ground_state": {"method": "r²SCAN+rVV10", "program": "dft", "energy_above_hull_meV_per_atom": 117, "magnetic_order": "none"}, "notes_on_the_results": {"notes": ["Those differ slightly, which adds to the error of any difference between the runs, and can by itself fail a check.", "The field's first k-mesh was too coarse, so HSE06's response is from a finer one.", "Where the gap without exact exchange is narrow or closed, as it is here, HSE06's electronic permittivity can be far off.", "The remaining notes are on the crystal's structure and ground state.", "The crystal's relaxation moved far from the starting structure."]}, "run_times": {"this_property": ["HSE06 single point (16 atoms, 12 k-points): 19 s on 16 vCPUs (Intel Xeon).", "HSE06 DFPT permittivity and Born charges with their ground state (16 atoms, 12 k-points): 12 min on 32 vCPUs (Intel Xeon).", "r²SCAN DFPT permittivity and Born charges with their ground state (16 atoms, 12 k-points): 57 s on 16 vCPUs (AMD EPYC).", "r²SCAN DFPT permittivity and Born charges with their ground state (16 atoms, 40 k-points, further k-points of its own for the field's response): 83 s on 16 vCPUs (Intel Xeon).", "HSE06 DFPT permittivity and Born charges with their ground state (16 atoms, 48 k-points, further k-points of its own for the field's response): 4.9 min on 32 vCPUs (Intel Xeon).", "Together these used 9.9 vCPU-hours."]}}